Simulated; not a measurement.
{"material": "ScCu on InGaP₂(001)", "family": "metallic compounds on III–V and II–VI semiconductors", "design": {"semiconductor": "InGaP2", "face": "(001)", "contact": "ScCu"}, "name": "ScCu on InGaP₂(001)", "semiconductor": "InGaP2", "semiconductor_face": "(001)", "contact": "ScCu", "contact_structure": "relaxed from COD 1523972", "contact_space_group": "Pm-3m", "spin": "none, so any magnetic order is left out", "terminating_element": null, "segregated_element": null, "method": "Periodic cells of alternating semiconductor and contact, each with two interfaces and its own orientation of the contact, which takes the strain. The learned potential PET-MAD chose each cell's endings and arrangement. Our DFT code then relaxed all but the semiconductor's middle in r²SCAN (PAW, 480 eV). A barrier joins r²SCAN's Fermi level to the bulk's HSE06 band edges through the electrostatic potential in that middle, with spin–orbit coupling in the valence edge. It and the interface energy are means of the cell's two interfaces. The interface energy is against the bulk semiconductor and the strained contact, whose strain energy is the learned potential's, at the chemical potentials given, which are in the middle of any range that is left free, and against the pure element for any added atoms. That with no reservoir has each cell at the potentials that favour it least, of those that the two crystals allow with the difference between the two mixed elements held as given. A relaxation has settled once its forces are under 0.12 eV/Å and the next step promises under 0.03 eV, or once they are under 0.35 eV/Å and two steps have gained under 0.03 eV.", "check_against_measurements": {"summary": "This method failed its comparison with measurements on such contacts. Against 47 published barriers of cleanly laid contacts on III–V crystals, nearly all pure metals and two on an antimony-covered face, it was 0.30 eV off (root mean square), and 0.19 eV too low on average. The difference between two contacts on one crystal was 0.22 eV off, which is worse than the 0.17 eV of predicting none, though the difference between two semiconductors under one metal did beat that. These compounds, the ordered alloys and interface energies are unchecked. So these values are this method's, and aren't known to be a real contact's.", "properties": {}}, "notes": ["every interface is clean and at 0 K; the search lets the outer 3 to 4 Å of each crystal mix, which for a reactive metal can take up most or all of the contact, as that may be only 11 Å thick", "the search is short and can miss the lowest arrangement, and the barriers have no image lowering or band bending", "the k-mesh is shifted to leave out the zone's centre, so states at a band's very edge aren't sampled; a negative barrier means that the Fermi level lies in the band, and its size is rough", "VASP supplied the band edges' small steps from the k-mesh to the true extrema, and the spin–orbit shift", "the two mixed elements' chemical potentials differ as the energies of formation of InP and GaP do, or as nearly as the contact allows", "InGaP₂ is an ordered crystal, which stands for the alloy with equal parts"], "caution": "Some of these results are doubtful; see the notes after them.", "electron_barrier_eV": 0.5, "hole_barrier_eV": 1.24, "hse06_band_gap_eV": 1.73, "interface_energy_J_per_m2": -1.09, "interface_energy_with_no_reservoir_J_per_m2": -0.7, "values_are": "means over the cells", "cells_without_a_result": 0, "barrier_standard_error_eV": 0.26, "barrier_standard_error_is": "from these cells' scatter", "chemical_potentials_against_the_elements_eV": {"In": -0.35, "Ga": -0.64, "P": -0.35, "Sc": -0.29, "Cu": -0.29}, "cells": [{"contact_face": "(111)", "contact_strains_percent": [4.9, 1.0], "area_angstrom2": 96.1, "formula": "Cu32Ga23In24P55Sc36", "electron_barrier_eV": 0.75, "hole_barrier_eV": 0.98, "interface_energy_J_per_m2": -1.23, "rough_electron_barriers_at_the_semiconductors_upper_and_lower_faces_from_the_field_in_its_middle_eV": [1.03, 0.47], "depth_of_the_deepest_atom_whose_bonding_differs_from_the_bulks_angstrom": 3.9, "k_mesh": [4, 2, 1], "largest_force_eV_per_angstrom": 0.089, "relaxation_settled": true, "thickest_mixed_layer_angstrom": 3.4, "contact_atoms": 68, "contact_atoms_over_3.6_angstrom_from_the_semiconductors": 23, "structure_from_the_learned_potential": {"lattice_angstrom": [[-8.004, 0.0, 0.0], [-4.002, -12.006, 0.0], [1.046, -3.847, 36.034]], "species": ["Cu", "Sc", "Sc", "Sc", "Sc", "P", "Cu", "Cu", "P", "Cu", "Cu", "Sc", "Sc", "Sc", "Sc", "P", "P", "P", "Sc", "Cu", "Cu", "P", "Sc", "In", "Sc", "In", "In", "In", "In", "In", "P", "P", "P", "P", "P", "P", "Ga", "Ga", "Ga", "Ga", "Ga", "Ga", "P", "P", "P", "P", "P", "P", "In", "In", "In", "In", "In", "In", "P", "P", "P", "P", "P", "P", "Ga", "Ga", "Ga", "Ga", "Ga", "Ga", "P", "P", "P", "P", "P", "P", "In", "In", "In", "In", "In", "In", "P", "P", "P", "P", "P", "P", "Ga", "Ga", "Ga", "Ga", "Ga", "Ga", "P", "P", "P", "P", "P", "P", "In", "In", "In", "In", "In", "In", "P", "P", "P", "P", "P", "Ga", "Ga", "Ga", "Sc", "Sc", "Sc", "Sc", "Ga", "P", "P", "P", "Sc", "Cu", "P", "Sc", "Cu", "Cu", "P", "Cu", "Ga", "P", "P", "P", "Sc", "Sc", "Sc", "Sc", "Cu", "Cu", "Cu", "Cu", "Cu", "Cu", "Sc", "Sc", "Sc", "Sc", "Sc", "Cu", "Cu", "Cu", "Cu", "Cu", "Sc", "Sc", "Sc", "Sc", "Sc", "Cu", "Cu", "Cu", "Cu", "Cu", "Sc", "Sc", "Sc", "Sc", "Sc", "Cu", "Cu", "Cu", "Cu", "Cu"], "cartesian_positions_angstrom": [[-5.683, 0.076, -15.089], [-6.075, -4.935, -14.784], [-10.055, -7.272, -14.879], [-2.386, -2.51, -14.55], [-6.247, -9.607, -14.415], [-3.828, -8.962, -13.845], [-7.486, -7.138, -13.94], [-3.477, -0.045, -13.815], [-8.068, -3.303, -13.725], [-4.158, -4.082, -13.269], [-1.918, -5.077, -13.351], [-5.808, -1.867, -13.206], [-9.494, -9.809, -12.91], [-4.164, -6.764, -12.498], [-1.09, -0.291, -12.334], [-3.375, -1.92, -12.202], [-9.172, -7.072, -12.234], [-7.002, -10.416, -12.058], [-7.28, -5.103, -12.008], [-6.877, -8.052, -11.802], [-1.494, -3.22, -11.681], [-10.632, -11.986, -11.527], [-4.283, -3.788, -10.509], [-7.04, -2.504, -10.447], [-4.259, -0.072, -10.444], [-9.747, -5.406, -10.117], [-10.323, -9.514, -10.109], [-5.887, -6.472, -9.851], [-6.087, -9.488, -9.689], [-1.767, -1.381, -9.564], [-4.101, -2.009, -8.498], [-3.796, -5.951, -8.486], [-8.232, -10.099, -8.421], [-7.948, -6.009, -8.39], [-4.045, -9.992, -8.291], [-7.823, -2.005, -8.1], [-8.09, -8.028, -7.079], [-7.962, -4.052, -6.975], [-3.999, -7.994, -7.022], [-3.981, -3.983, -7.063], [-8.035, -12.039, -7.034], [0.048, 0.04, -6.944], [-10.028, -7.999, -5.715], [-1.992, -4.008, -5.734], [-6.048, -7.991, -5.772], [-5.95, -4.017, -5.714], [-9.973, -11.998, -5.674], [-6.018, -12.01, -5.738], [-10.005, -10.005, -4.164], [-2.001, -6.003, -4.164], [-6.003, -10.005, -4.164], [-6.003, -6.003, -4.164], [-6.003, -2.001, -4.164], [-2.001, -2.001, -4.164], [-8.004, -10.005, -2.616], [-8.004, -6.003, -2.616], [-4.002, -10.005, -2.616], [-4.002, -6.003, -2.616], [-4.002, -2.001, -2.616], [-8.004, -2.001, -2.616], [-8.004, -8.004, -1.308], [-8.004, -4.002, -1.308], [-4.002, -8.004, -1.308], [-4.002, -4.002, -1.308], [-8.004, -12.006, -1.308], [0.0, 0.0, -1.308], [-10.005, -8.004, 0.0], [-2.001, -4.002, 0.0], [-6.003, -8.004, 0.0], [-6.003, -4.002, 0.0], [-10.005, -12.006, 0.0], [-6.003, -12.006, 0.0], [-10.005, -10.005, 1.549], [-2.001, -6.003, 1.549], [-6.003, -10.005, 1.549], [-6.003, -6.003, 1.549], [-6.003, -2.001, 1.549], [-2.001, -2.001, 1.549], [-8.004, -10.005, 3.098], [-8.004, -6.003, 3.098], [-4.002, -10.005, 3.098], [-4.002, -6.003, 3.098], [-4.002, -2.001, 3.098], [-8.004, -2.001, 3.098], [-8.004, -8.004, 4.406], [-8.004, -4.002, 4.406], [-4.002, -8.004, 4.406], [-4.002, -4.002, 4.406], [-8.004, -12.006, 4.406], [0.0, 0.0, 4.406], [-9.976, -8.047, 5.723], [-2.015, -4.069, 5.736], [-5.982, -8.081, 5.695], [-6.012, -4.013, 5.708], [-10.003, -11.907, 5.708], [-6.028, -11.913, 5.752], [-2.158, -1.988, 7.131], [-6.194, -1.932, 7.137], [-9.488, -9.972, 7.353], [-6.028, -6.069, 7.185], [-9.881, -6.087, 7.304], [-6.318, -9.953, 7.455], [-3.982, -6.236, 8.747], [-4.24, -2.082, 8.746], [-8.21, -2.099, 8.743], [-3.672, -10.255, 8.86], [-7.886, -6.239, 8.87], [-4.556, -4.139, 9.829], [-3.818, -8.26, 10.042], [-7.744, -0.364, 10.264], [-8.044, -4.149, 10.338], [-7.221, -8.2, 10.462], [-2.392, -1.258, 10.575], [-9.709, -10.516, 10.851], [-5.504, -1.459, 10.882], [-7.176, -10.728, 10.984], [-2.46, -3.776, 11.105], [-9.704, -7.954, 11.349], [-3.594, -5.977, 11.685], [-5.845, -3.917, 11.796], [-5.095, -8.189, 12.232], [-4.935, -10.974, 12.363], [-3.965, -2.398, 12.549], [-8.101, -11.914, 12.824], [-7.676, -4.581, 12.965], [-7.037, -9.434, 13.121], [-8.988, -6.623, 13.306], [-10.371, -11.189, 13.266], [-1.903, -1.214, 13.372], [-4.499, -4.425, 13.602], [-6.548, -1.806, 13.689], [-10.762, -8.674, 13.774], [-1.974, -3.791, 13.756], [-6.151, -6.388, 13.993], [-6.277, -11.314, 14.659], [-3.773, -1.507, 14.972], [-3.326, -6.055, 14.828], [-8.003, -8.378, 15.071], [-3.677, -11.122, 15.157], [-7.655, -3.949, 15.268], [-1.089, -1.454, 15.978], [-8.95, -11.021, 15.565], [-5.318, -8.981, 15.834], [-9.03, -6.293, 16.117], [-4.937, -3.861, 16.025], [-6.508, -11.158, 17.01], [-10.435, -8.889, 16.626], [-6.446, -6.256, 16.9], [-2.26, -3.917, 16.591], [-6.358, -1.427, 16.454], [-7.714, -3.812, 17.821], [-3.826, -1.457, 17.716], [-3.639, -11.18, 17.82], [-7.833, -8.68, 17.82], [-3.798, -6.486, 17.564], [-1.089, -1.494, 18.86], [-9.015, -11.12, 18.411], [-5.208, -8.57, 18.566], [-9.163, -6.25, 18.816], [-5.104, -4.15, 18.621], [-6.485, -6.152, 19.782], [-2.496, -3.894, 19.425], [-6.336, -1.775, 19.805], [-6.332, -11.097, 19.498], [-10.454, -8.711, 19.584], [-8.159, -3.92, 20.593], [-3.577, -1.413, 20.401], [-3.763, -11.272, 20.582], [-7.67, -8.692, 20.495], [-3.747, -6.339, 20.259]]}, "structure_relaxed_in_r2scan": {"lattice_angstrom": [[-8.004, 0.0, 0.0], [-4.002, -12.006, 0.0], [1.041, -3.826, 35.984]], "species": ["Cu", "Sc", "Sc", "Sc", "Sc", "P", "Cu", "Cu", "P", "Cu", "Cu", "Sc", "Sc", "Sc", "Sc", "P", "P", "P", "Sc", "Cu", "Cu", "P", "Sc", "In", "Sc", "In", "In", "In", "In", "In", "P", "P", "P", "P", "P", "P", "Ga", "Ga", "Ga", "Ga", "Ga", "Ga", "P", "P", "P", "P", "P", "P", "In", "In", "In", "In", "In", "In", "P", "P", "P", "P", "P", "P", "Ga", "Ga", "Ga", "Ga", "Ga", "Ga", "P", "P", "P", "P", "P", "P", "In", "In", "In", "In", "In", "In", "P", "P", "P", "P", "P", "P", "Ga", "Ga", "Ga", "Ga", "Ga", "Ga", "P", "P", "P", "P", "P", "P", "In", "In", "In", "In", "In", "In", "P", "P", "P", "P", "P", "Ga", "Ga", "Ga", "Sc", "Sc", "Sc", "Sc", "Ga", "P", "P", "P", "Sc", "Cu", "P", "Sc", "Cu", "Cu", "P", "Cu", "Ga", "P", "P", "P", "Sc", "Sc", "Sc", "Sc", "Cu", "Cu", "Cu", "Cu", "Cu", "Cu", "Sc", "Sc", "Sc", "Sc", "Sc", "Cu", "Cu", "Cu", "Cu", "Cu", "Sc", "Sc", "Sc", "Sc", "Sc", "Cu", "Cu", "Cu", "Cu", "Cu", "Sc", "Sc", "Sc", "Sc", "Sc", "Cu", "Cu", "Cu", "Cu", "Cu"], "cartesian_positions_angstrom": [[-5.708, 0.067, -15.145], [-6.003, -4.907, -14.826], [-10.079, -7.267, -14.9], [-2.398, -2.475, -14.584], [-6.265, -9.629, -14.426], [-3.845, -8.945, -13.842], [-7.481, -7.102, -13.949], [-3.504, -0.015, -13.853], [-8.088, -3.378, -13.803], [-4.158, -4.047, -13.228], [-1.917, -5.056, -13.417], [-5.856, -1.857, -13.257], [-9.508, -9.78, -12.942], [-4.212, -6.7, -12.576], [-1.147, -0.251, -12.304], [-3.389, -1.933, -12.232], [-9.205, -7.044, -12.28], [-7.025, -10.384, -12.054], [-7.248, -5.077, -12.037], [-6.942, -8.047, -11.802], [-1.469, -3.194, -11.749], [-10.634, -11.978, -11.553], [-4.311, -3.788, -10.478], [-7.027, -2.458, -10.498], [-4.25, -0.099, -10.495], [-9.762, -5.418, -10.139], [-10.294, -9.524, -10.104], [-5.888, -6.45, -9.873], [-6.11, -9.463, -9.68], [-1.779, -1.413, -9.582], [-4.112, -2.007, -8.496], [-3.804, -5.958, -8.472], [-8.239, -10.091, -8.407], [-7.951, -6.013, -8.4], [-4.051, -9.989, -8.314], [-7.831, -2.005, -8.128], [-8.096, -8.017, -7.075], [-7.956, -4.058, -6.996], [-4.001, -7.995, -7.031], [-3.968, -3.992, -7.07], [-8.036, -12.027, -7.03], [0.038, 0.035, -6.972], [-10.035, -8.001, -5.707], [-1.983, -4.008, -5.734], [-6.048, -7.99, -5.772], [-5.945, -4.017, -5.718], [-9.987, -11.997, -5.68], [-6.016, -12.012, -5.736], [-10.005, -10.005, -4.164], [-2.001, -6.003, -4.164], [-6.003, -10.005, -4.164], [-6.003, -6.003, -4.164], [-6.003, -2.001, -4.164], [-2.001, -2.001, -4.164], [-8.004, -10.005, -2.616], [-8.004, -6.003, -2.616], [-4.002, -10.005, -2.616], [-4.002, -6.003, -2.616], [-4.002, -2.001, -2.616], [-8.004, -2.001, -2.616], [-8.004, -8.004, -1.308], [-8.004, -4.002, -1.308], [-4.002, -8.004, -1.308], [-4.002, -4.002, -1.308], [-8.004, -12.006, -1.308], [0.0, 0.0, -1.308], [-10.005, -8.004, 0.0], [-2.001, -4.002, 0.0], [-6.003, -8.004, 0.0], [-6.003, -4.002, 0.0], [-10.005, -12.006, 0.0], [-6.003, -12.006, 0.0], [-10.005, -10.005, 1.549], [-2.001, -6.003, 1.549], [-6.003, -10.005, 1.549], [-6.003, -6.003, 1.549], [-6.003, -2.001, 1.549], [-2.001, -2.001, 1.549], [-8.004, -10.005, 3.098], [-8.004, -6.003, 3.098], [-4.002, -10.005, 3.098], [-4.002, -6.003, 3.098], [-4.002, -2.001, 3.098], [-8.004, -2.001, 3.098], [-8.004, -8.004, 4.406], [-8.004, -4.002, 4.406], [-4.002, -8.004, 4.406], [-4.002, -4.002, 4.406], [-8.004, -12.006, 4.406], [0.0, 0.0, 4.406], [-9.986, -8.083, 5.724], [-2.019, -4.056, 5.741], [-5.986, -8.095, 5.671], [-6.004, -4.012, 5.701], [-10.003, -11.876, 5.719], [-6.037, -11.847, 5.789], [-2.14, -1.952, 7.131], [-6.183, -1.925, 7.115], [-9.455, -9.962, 7.477], [-6.014, -6.089, 7.163], [-9.888, -6.11, 7.289], [-6.305, -9.863, 7.616], [-3.974, -6.334, 8.762], [-4.235, -2.123, 8.731], [-8.177, -2.145, 8.73], [-3.66, -10.385, 9.004], [-7.883, -6.195, 8.832], [-4.553, -4.203, 9.775], [-3.804, -8.346, 10.091], [-7.692, -0.496, 10.328], [-8.047, -4.157, 10.374], [-7.168, -8.319, 10.192], [-2.376, -1.26, 10.605], [-9.632, -10.512, 10.723], [-5.444, -1.531, 10.842], [-7.116, -10.769, 10.964], [-2.46, -3.759, 11.101], [-9.616, -7.957, 11.294], [-3.506, -6.004, 11.646], [-5.814, -3.952, 11.784], [-5.085, -8.18, 12.21], [-4.898, -10.95, 12.314], [-3.987, -2.418, 12.583], [-8.155, -11.907, 12.774], [-7.639, -4.562, 12.992], [-7.011, -9.388, 13.033], [-8.933, -6.657, 13.245], [-10.368, -11.136, 13.169], [-1.969, -1.156, 13.376], [-4.438, -4.485, 13.564], [-6.662, -1.731, 13.517], [-10.745, -8.657, 13.732], [-1.938, -3.779, 13.73], [-6.114, -6.403, 13.939], [-6.302, -11.248, 14.626], [-3.801, -1.43, 14.948], [-3.282, -6.062, 14.811], [-7.941, -8.424, 15.039], [-3.666, -11.155, 15.099], [-7.66, -3.856, 15.237], [-1.078, -1.446, 15.948], [-8.983, -11.033, 15.513], [-5.254, -8.979, 15.838], [-8.958, -6.274, 16.048], [-4.941, -3.829, 15.943], [-6.591, -11.142, 16.959], [-10.365, -8.935, 16.522], [-6.388, -6.3, 16.855], [-2.238, -3.976, 16.53], [-6.343, -1.418, 16.232], [-7.709, -3.799, 17.79], [-3.845, -1.436, 17.672], [-3.597, -11.194, 17.785], [-7.85, -8.679, 17.768], [-3.734, -6.457, 17.507], [-1.129, -1.465, 18.868], [-8.955, -11.062, 18.365], [-5.297, -8.438, 18.545], [-9.197, -6.151, 18.74], [-5.107, -4.233, 18.54], [-6.52, -6.168, 19.714], [-2.501, -3.83, 19.358], [-6.377, -1.757, 19.769], [-6.315, -11.102, 19.442], [-10.429, -8.676, 19.521], [-8.204, -3.906, 20.56], [-3.574, -1.394, 20.351], [-3.802, -11.258, 20.583], [-7.562, -8.77, 20.409], [-3.766, -6.33, 20.186]]}}, {"contact_face": "(100)", "contact_strains_percent": [-2.2, -2.2], "area_angstrom2": 80.1, "formula": "Cu32Ga20In21P45Sc43", "electron_barrier_eV": 0.24, "hole_barrier_eV": 1.49, "interface_energy_J_per_m2": -0.95, "rough_electron_barriers_at_the_semiconductors_upper_and_lower_faces_from_the_field_in_its_middle_eV": [-0.04, 0.52], "k_mesh": [4, 4, 1], "largest_force_eV_per_angstrom": 0.067, "relaxation_settled": true, "thickest_mixed_layer_angstrom": 2.9, "contact_atoms": 75, "contact_atoms_over_3.6_angstrom_from_the_semiconductors": 45, "structure_from_the_learned_potential": {"lattice_angstrom": [[4.002, 8.004, 0.0], [-8.004, 4.002, 0.0], [-2.982, -0.954, 40.113]], "species": ["Cu", "Cu", "Cu", "Cu", "Cu", "Cu", "Cu", "Cu", "Sc", "Sc", "Sc", "Sc", "Sc", "Sc", "Sc", "Sc", "P", "P", "P", "P", "P", "In", "Sc", "Sc", "In", "In", "In", "In", "P", "P", "P", "P", "P", "Ga", "Ga", "Ga", "Ga", "Ga", "P", "P", "P", "P", "P", "In", "In", "In", "In", "In", "P", "P", "P", "P", "P", "Ga", "Ga", "Ga", "Ga", "Ga", "P", "P", "P", "P", "P", "In", "In", "In", "In", "In", "P", "P", "P", "P", "P", "Ga", "Ga", "Ga", "Ga", "Ga", "P", "P", "P", "P", "P", "In", "In", "In", "In", "In", "P", "P", "P", "P", "P", "Ga", "Ga", "Ga", "Ga", "Sc", "Sc", "Ga", "P", "P", "P", "P", "P", "Sc", "Sc", "Sc", "Sc", "Sc", "Sc", "In", "Sc", "Cu", "Cu", "Cu", "Cu", "Cu", "Cu", "Cu", "Cu", "Sc", "Sc", "Sc", "Sc", "Sc", "Sc", "Sc", "Sc", "Cu", "Cu", "Cu", "Cu", "Cu", "Cu", "Cu", "Cu", "Sc", "Sc", "Sc", "Sc", "Sc", "Sc", "Sc", "Sc", "Cu", "Cu", "Cu", "Cu", "Cu", "Cu", "Cu", "Cu", "Sc", "Sc", "Sc", "Sc", "Sc", "Sc", "Sc", "Sc"], "cartesian_positions_angstrom": [[0.938, 4.728, -15.307], [-1.73, 3.799, -15.286], [-6.165, 5.96, -15.263], [-3.533, 9.784, -14.861], [-0.817, 1.065, -15.143], [-2.804, 7.078, -14.976], [-5.063, 2.675, -14.842], [-0.275, 8.055, -14.879], [2.077, 6.896, -13.999], [-0.955, 5.758, -13.522], [-5.014, 7.868, -13.7], [0.066, 2.962, -13.471], [-3.848, 5.159, -12.73], [-2.792, 1.945, -13.245], [-6.992, 4.095, -13.184], [-2.013, 8.675, -12.63], [-4.923, 2.947, -12.484], [0.305, 7.67, -12.441], [-4.248, 9.939, -12.382], [-1.667, 3.863, -11.605], [-6.031, 6.507, -11.718], [-1.942, 6.443, -10.241], [-4.347, 8.183, -10.287], [0.401, 3.959, -10.091], [-1.949, 1.517, -9.897], [-1.887, 10.044, -9.862], [1.978, 6.631, -10.188], [-5.977, 4.95, -9.636], [-0.07, 6.017, -8.448], [-3.925, 6.042, -8.446], [0.035, 2.054, -8.31], [-3.892, 2.013, -8.313], [-4.065, 9.97, -8.348], [-3.927, 4.028, -7.05], [-4.02, 7.997, -7.01], [-0.01, -0.045, -6.996], [-0.021, 4.062, -6.974], [-0.015, 8.019, -7.04], [-5.97, 4.009, -5.757], [1.988, 4.006, -5.716], [1.986, 7.99, -5.728], [-1.994, 4.013, -5.701], [-2.005, 7.994, -5.73], [-2.001, 10.005, -4.164], [-6.003, 6.003, -4.164], [2.001, 6.003, -4.164], [-2.001, 2.001, -4.164], [-2.001, 6.003, -4.164], [0.0, 10.005, -2.616], [-4.002, 6.003, -2.616], [-4.002, 10.005, -2.616], [0.0, 2.001, -2.616], [0.0, 6.003, -2.616], [-4.002, 4.002, -1.308], [-4.002, 8.004, -1.308], [0.0, 0.0, -1.308], [0.0, 4.002, -1.308], [0.0, 8.004, -1.308], [-6.003, 4.002, 0.0], [2.001, 4.002, 0.0], [2.001, 8.004, 0.0], [-2.001, 4.002, 0.0], [-2.001, 8.004, 0.0], [-2.001, 10.005, 1.549], [-6.003, 6.003, 1.549], [2.001, 6.003, 1.549], [-2.001, 2.001, 1.549], [-2.001, 6.003, 1.549], [0.0, 10.005, 3.098], [-4.002, 6.003, 3.098], [-4.002, 10.005, 3.098], [0.0, 2.001, 3.098], [0.0, 6.003, 3.098], [-4.002, 4.002, 4.406], [-4.002, 8.004, 4.406], [0.0, 0.0, 4.406], [0.0, 4.002, 4.406], [0.0, 8.004, 4.406], [-5.996, 3.962, 5.733], [2.01, 3.991, 5.747], [2.018, 7.949, 5.72], [-2.003, 4.011, 5.698], [-2.037, 8.05, 5.758], [-1.971, 1.992, 7.163], [-2.136, 6.002, 7.204], [-5.95, 5.965, 7.233], [2.04, 5.967, 7.309], [-2.029, 10.032, 7.364], [-0.113, 6.065, 8.76], [0.09, 9.906, 8.766], [0.043, 2.03, 8.808], [-4.013, 10.139, 8.969], [-4.052, 5.887, 9.018], [0.728, 7.969, 9.971], [3.165, 8.112, 9.983], [-0.065, 4.068, 10.015], [-3.754, 3.78, 10.132], [-2.124, 6.697, 10.682], [-6.096, 5.709, 10.962], [-3.903, 9.05, 11.088], [1.774, 4.332, 11.443], [-1.822, 4.247, 11.561], [-5.357, 3.274, 11.791], [-0.13, 7.781, 12.192], [-0.623, 0.941, 12.243], [-2.979, 2.163, 12.937], [2.116, 6.679, 13.021], [-2.048, 9.117, 13.205], [0.119, 3.196, 13.251], [-4.744, 7.803, 13.457], [-1.209, 5.896, 13.673], [-4.09, 5.032, 13.543], [-6.896, 3.967, 13.799], [0.152, 8.156, 14.794], [-1.184, 1.113, 14.808], [-3.947, 9.809, 15.128], [-2.038, 3.71, 15.085], [1.175, 4.901, 15.097], [-6.071, 6.133, 15.135], [-4.744, 2.8, 15.134], [-2.891, 7.2, 15.243], [-0.002, 2.954, 16.65], [-6.942, 3.972, 16.852], [-3.927, 4.988, 16.559], [-2.904, 1.84, 16.798], [2.09, 6.992, 16.48], [-4.964, 7.973, 16.855], [-1.879, 9.001, 16.705], [-0.868, 5.984, 16.763], [1.145, 5.089, 18.389], [-5.823, 5.896, 18.386], [-2.965, 6.869, 18.36], [-2.069, 3.989, 18.29], [-0.975, 0.798, 18.437], [-4.064, 10.031, 18.367], [-4.832, 3.075, 18.316], [0.203, 7.872, 18.463], [0.076, 2.905, 19.915], [-6.896, 3.937, 20.1], [-3.926, 4.936, 20.087], [-2.919, 1.961, 20.037], [2.099, 6.948, 20.165], [-4.915, 7.944, 20.107], [-1.918, 8.994, 19.948], [-0.945, 5.908, 19.967], [0.998, 4.893, 21.581], [-6.018, 5.857, 21.752], [-2.817, 7.007, 21.601], [-1.835, 3.954, 21.682], [-0.733, 0.882, 21.828], [-3.792, 10.037, 21.763], [-5.101, 2.955, 21.86], [-0.052, 7.914, 21.611], [0.134, 2.991, 23.319], [-6.919, 3.944, 23.809], [-3.9, 5.02, 23.319], [-2.927, 1.897, 23.128], [2.072, 6.864, 23.436], [-4.904, 7.966, 23.321], [-1.954, 8.873, 23.463], [-0.901, 5.939, 23.202]]}, "structure_relaxed_in_r2scan": {"lattice_angstrom": [[4.002, 8.004, 0.0], [-8.004, 4.002, 0.0], [-2.98, -0.935, 40.03]], "species": ["Cu", "Cu", "Cu", "Cu", "Cu", "Cu", "Cu", "Cu", "Sc", "Sc", "Sc", "Sc", "Sc", "Sc", "Sc", "Sc", "P", "P", "P", "P", "P", "In", "Sc", "Sc", "In", "In", "In", "In", "P", "P", "P", "P", "P", "Ga", "Ga", "Ga", "Ga", "Ga", "P", "P", "P", "P", "P", "In", "In", "In", "In", "In", "P", "P", "P", "P", "P", "Ga", "Ga", "Ga", "Ga", "Ga", "P", "P", "P", "P", "P", "In", "In", "In", "In", "In", "P", "P", "P", "P", "P", "Ga", "Ga", "Ga", "Ga", "Ga", "P", "P", "P", "P", "P", "In", "In", "In", "In", "In", "P", "P", "P", "P", "P", "Ga", "Ga", "Ga", "Ga", "Sc", "Sc", "Ga", "P", "P", "P", "P", "P", "Sc", "Sc", "Sc", "Sc", "Sc", "Sc", "In", "Sc", "Cu", "Cu", "Cu", "Cu", "Cu", "Cu", "Cu", "Cu", "Sc", "Sc", "Sc", "Sc", "Sc", "Sc", "Sc", "Sc", "Cu", "Cu", "Cu", "Cu", "Cu", "Cu", "Cu", "Cu", "Sc", "Sc", "Sc", "Sc", "Sc", "Sc", "Sc", "Sc", "Cu", "Cu", "Cu", "Cu", "Cu", "Cu", "Cu", "Cu", "Sc", "Sc", "Sc", "Sc", "Sc", "Sc", "Sc", "Sc"], "cartesian_positions_angstrom": [[0.934, 4.737, -15.251], [-1.765, 3.808, -15.267], [-6.157, 5.933, -15.227], [-3.575, 9.796, -14.871], [-0.81, 1.036, -15.051], [-2.808, 7.055, -14.956], [-5.074, 2.689, -14.846], [-0.258, 8.02, -14.852], [2.063, 6.866, -13.943], [-0.97, 5.742, -13.478], [-5.006, 7.851, -13.681], [0.06, 2.96, -13.47], [-3.85, 5.144, -12.772], [-2.79, 1.954, -13.284], [-7.015, 4.105, -13.122], [-2.001, 8.694, -12.656], [-4.929, 2.95, -12.508], [0.302, 7.668, -12.376], [-4.24, 9.912, -12.326], [-1.7, 3.827, -11.564], [-6.027, 6.524, -11.684], [-1.912, 6.484, -10.361], [-4.361, 8.142, -10.263], [0.381, 3.987, -10.102], [-1.923, 1.494, -9.949], [-1.907, 10.027, -9.881], [2.002, 6.651, -10.216], [-5.976, 4.944, -9.623], [-0.087, 6.026, -8.468], [-3.902, 6.048, -8.439], [0.03, 2.058, -8.31], [-3.882, 2.016, -8.343], [-4.05, 9.956, -8.307], [-3.92, 4.022, -7.072], [-4.015, 7.986, -7.004], [-0.012, -0.038, -7.004], [-0.028, 4.072, -6.994], [-0.005, 8.027, -7.069], [-5.967, 4.012, -5.748], [1.985, 4.008, -5.706], [1.982, 7.994, -5.717], [-1.994, 4.013, -5.688], [-1.992, 7.994, -5.719], [-2.001, 10.005, -4.164], [-6.003, 6.003, -4.164], [2.001, 6.003, -4.164], [-2.001, 2.001, -4.164], [-2.001, 6.003, -4.164], [0.0, 10.005, -2.616], [-4.002, 6.003, -2.616], [-4.002, 10.005, -2.616], [0.0, 2.001, -2.616], [0.0, 6.003, -2.616], [-4.002, 4.002, -1.308], [-4.002, 8.004, -1.308], [0.0, 0.0, -1.308], [0.0, 4.002, -1.308], [0.0, 8.004, -1.308], [-6.003, 4.002, 0.0], [2.001, 4.002, 0.0], [2.001, 8.004, 0.0], [-2.001, 4.002, 0.0], [-2.001, 8.004, 0.0], [-2.001, 10.005, 1.549], [-6.003, 6.003, 1.549], [2.001, 6.003, 1.549], [-2.001, 2.001, 1.549], [-2.001, 6.003, 1.549], [0.0, 10.005, 3.098], [-4.002, 6.003, 3.098], [-4.002, 10.005, 3.098], [0.0, 2.001, 3.098], [0.0, 6.003, 3.098], [-4.002, 4.002, 4.406], [-4.002, 8.004, 4.406], [0.0, 0.0, 4.406], [0.0, 4.002, 4.406], [0.0, 8.004, 4.406], [-5.994, 3.957, 5.721], [2.017, 3.988, 5.735], [2.021, 7.951, 5.72], [-2.007, 4.017, 5.682], [-2.037, 8.048, 5.751], [-1.978, 2.004, 7.174], [-2.136, 6.0, 7.232], [-5.95, 5.955, 7.251], [2.058, 5.958, 7.334], [-2.046, 10.03, 7.39], [-0.105, 6.047, 8.741], [0.084, 9.91, 8.758], [0.04, 2.062, 8.781], [-4.017, 10.153, 9.003], [-4.054, 5.881, 9.024], [0.712, 7.96, 9.962], [3.167, 8.156, 9.976], [-0.044, 4.073, 10.032], [-3.747, 3.772, 10.142], [-2.148, 6.709, 10.708], [-6.079, 5.718, 10.975], [-3.88, 9.02, 11.112], [1.772, 4.341, 11.476], [-1.81, 4.242, 11.551], [-5.363, 3.279, 11.791], [-0.129, 7.788, 12.175], [-0.655, 0.936, 12.234], [-2.995, 2.162, 12.957], [2.088, 6.686, 13.085], [-2.044, 9.107, 13.255], [0.128, 3.181, 13.284], [-4.785, 7.804, 13.496], [-1.214, 5.889, 13.648], [-4.083, 5.057, 13.578], [-6.897, 3.983, 13.766], [0.16, 8.194, 14.831], [-1.201, 1.126, 14.831], [-3.95, 9.815, 15.13], [-2.024, 3.72, 15.096], [1.172, 4.884, 15.129], [-6.067, 6.132, 15.167], [-4.772, 2.809, 15.158], [-2.896, 7.21, 15.217], [-0.0, 2.956, 16.686], [-6.955, 3.961, 16.807], [-3.907, 4.994, 16.632], [-2.912, 1.859, 16.806], [2.086, 6.99, 16.542], [-4.949, 7.974, 16.871], [-1.891, 8.997, 16.722], [-0.87, 5.989, 16.724], [1.114, 5.029, 18.365], [-5.898, 5.916, 18.342], [-2.929, 6.928, 18.39], [-2.021, 3.974, 18.273], [-0.931, 0.864, 18.417], [-3.996, 10.0, 18.356], [-4.863, 3.048, 18.264], [0.131, 7.895, 18.452], [0.066, 2.913, 19.971], [-6.887, 3.944, 20.05], [-3.945, 4.93, 20.022], [-2.929, 1.972, 20.013], [2.103, 6.961, 20.062], [-4.924, 7.941, 20.11], [-1.911, 9.003, 19.994], [-0.947, 5.896, 19.944], [1.022, 4.941, 21.555], [-6.008, 5.854, 21.748], [-2.841, 6.98, 21.541], [-1.878, 3.971, 21.689], [-0.756, 0.872, 21.792], [-3.824, 10.055, 21.739], [-5.102, 2.984, 21.873], [0.001, 7.89, 21.533], [0.113, 3.004, 23.285], [-6.936, 3.951, 23.726], [-3.903, 5.021, 23.288], [-2.943, 1.898, 23.115], [2.041, 6.881, 23.373], [-4.905, 7.958, 23.288], [-1.94, 8.864, 23.399], [-0.909, 5.963, 23.173]]}}], "notes_on_the_results": {"notes": ["in cells 1 and 2 the two interfaces together are rich in the semiconductor's anions, as the search could choose among a face's endings and add atoms; a real contact with fewer to draw on could have another barrier", "at electron barriers under 0.15 eV the Fermi level is inside r²SCAN's own conduction band, whose electrons may hold the barrier up", "in all of its cells the two crystals have mixed, so the interface isn't abrupt: the barrier there is that of the mixed layer found, and not of the contact's own crystal and face, and the interface energy includes the heat of that reaction, as far as this thin cell and short search let it go", "the search could add or remove atoms at the chemical potentials given, as if from a reservoir, and the interface energy includes what that gained; had the two crystals been their only source, with pure elements left over or the alloy's proportions shifted, the same cells would give −0.70 J/m², or less if those elements reacted in turn", "along (001) this ordered alloy is a stack of pure planes, and the search tried only three of each face's four endings, so which parent compound's layer meets the contact, and a surplus of up to a plane, may come from that limit or from only a slight preference"]}, "run_times": ["structure search with the learned potential PET-MAD, 2 runs (161 to 170 atoms): 840 to 913 s each on 16 vCPUs (AMD EPYC).", "r²SCAN relaxation in our DFT code, 2 runs (161 to 170 atoms): 295 to 441 s each on 16 vCPUs (AMD EPYC, Intel Xeon).", "r²SCAN single point in our DFT code (170 atoms): 1,102 s on 16 vCPUs (AMD EPYC).", "r²SCAN single point in our DFT code (161 atoms): 200 s on 60 vCPUs (Intel Xeon)."]}